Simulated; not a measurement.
{"formula": "Sc3InN2", "space_group": "P6_3/mmc", "property": "optical response and colour of a metal", "method": {"name": "r²SCAN", "program": "dft", "known_error": "In our tests on 21 metals, its reflectance near 633 nm missed the measured one by 4 percentage points in the median, but by 19 to 28 in copper, TiN and AuAl₂, and in an earlier test by 38 in VN."}, "notes": ["The spectrum is that of independent particles, without local fields or spin–orbit coupling. The free electrons' damping isn't calculated, but taken as 0.1 eV. The transitions between bands are smeared by 0.1 eV, and their lifetimes, which would smooth peaks and dips, are left out.", "A reflectance is a flat surface's at normal incidence, and the colour is that of its mirror reflection in daylight. They and ε are means over polarisations. The film is free-standing and has that mean ε, and the sunlight is AM1.5G. The sphere is far smaller than the wavelength, and a value for a range is a mean over photon energy. The dip is the lowest clear local minimum from 390 to 750 nm, and its place is only rough.", "The lowest plasmon is taken as the first energy at which ε₁ rises through zero with an ε₂ under 2, or under 5 if that zero is sharp. The strongest peak of energy loss can lie far higher. Over 8 eV ε₁ often grazes zero, so the plasmon can be many eV wide, and another zero could have counted. Its energy hasn't been tested against measurement."], "values": {"unscreened_plasma_energy_of_free_electrons_eV": 4.12, "least_unscreened_plasma_energy_over_polarisations_eV": 1.19, "polarisation_of_plasmon_and_onset": "across c", "lowest_plasmon_eV": 13.13, "interband_onset_eV": null, "reflectance_percent": {"450 nm": 31, "550 nm": 48, "633 nm": 52, "650 nm": 52}, "permittivity_at_633_nm": {"ε1": -0.88, "ε2": 15}, "dip_in_reflectance": {"wavelength_nm": 420, "reflectance_percent": 27}, "interband_ε2": {"0.5 eV": 19, "0.75 eV": 11, "1 eV": 17, "1.25 eV": 14, "1.5 eV": 14, "2 eV": 14, "3 eV": 6.0, "5 eV": 8.2}, "plasmonic_quality_−ε1/ε2_at_633_nm": 0.06, "colour_CIELAB": {"L*": 75, "a*": -1, "b*": 19, "C*": 19}, "sunlight_absorbed_by_an_opaque_piece_percent": 49, "daylight_through_a_10_nm_film_percent": 39, "width_of_hyperbolic_range_eV": 0.52, "absorption_of_a_small_sphere_in_water_um2_per_um3": {"400 to 700 nm": 24, "700 to 1350 nm": 7.1}, "mean_interband_ε2_from_800_to_2500_nm": 14}, "structure": {"cell": {"a": 3.236, "c": 20.036}, "sites": [["Sc", "2a", 0, 0, 0], ["Sc", "4f", "1/3", "2/3", 0.1235], ["In", "2b", 0, 0, 0.25], ["N", "4f", "1/3", "2/3", 0.5667]], "relaxed_in": "r²SCAN", "starting_structure": "a calculated one from the Open Quantum Materials Database"}, "ground_state": {"method": "r²SCAN", "program": "dft", "energy_above_hull_meV_per_atom": 6, "magnetic_order": "none"}, "notes_on_the_results": {"notes": ["The free electrons' plasma energy is 4.12 eV (5.0 across c and 1.2 along c). The plasmon is given for light polarised across c, where the crystal conducts best. That polarisation's ε₁ first rises through zero at 2.65 eV, but with an ε₂ of 5.7 that is too damped to count as a plasmon. The lowest zero that is sharp, or has little loss, is the plasmon at 13.13 eV.", "Up to 8 eV, the mean ε₂ of the transitions between bands has local peaks of 19 at 1.1 eV, 16 at 1.8 eV and 8.4 at 5.1 eV. For light polarised across c, the ε₂ of the transitions between bands is already over 1 at 0.3 eV, the lowest energy that is looked at, so no onset is given. A clear window, in which it stays under 1 just above the plasmon, is looked for only where the plasmon lies under 5 eV.", "At 633 nm, by axis, ε is −3.8 + 13i across c and 5.0 + 19i along c. Depending on the polarisation, it reflects 54% across c and 49% along c, a contrast of 4 points by the unrounded values.", "Between 0.5 and 5 eV, a small sphere of it in water absorbs with its most prominent peak at 2.61 eV, where its cross-section for each volume is 33 μm² per μm³ and ε is −0.33 + 5.9i for the polarisation that absorbs most. By 5 eV that cross-section has risen further, to 44. The sphere's plasmon needs ε₁ near −3.5 and a small ε₂.", "From 0.33 eV to 0.85 eV the crystal is hyperbolic: ε₁ is negative for one polarisation and positive for another, and in both larger in size than ε₂. The loss matters least at 0.73 eV, where ε is −32 + 18i across c and 17 + 9.7i along c. Its lower end is set by the positive ε₁, and just beyond it ε is 12 + 13i along c. Its upper end is set by the negative ε₁, and just beyond it ε is −15 + 16i across c."]}, "run_times": {"this_property": ["r²SCAN single point with independent-particle optics (12 atoms, 507 k-points, 86 empty bands): 35 min on 4 vCPUs (AMD EPYC)."]}}